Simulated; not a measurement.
{"formula": "NaHg2Cl5", "space_group": "P1", "property": "relaxed structure and formation energy", "method": {"name": "r²SCAN+rVV10", "program": "dft"}, "notes": ["The values with spin–orbit coupling rest on a further run, with no atom moved. All the others leave it out.", "The hull is built from a list of measured and predicted phases of these elements, in the same method. Most of those were relaxed by a learned potential and then loosely by DFT, which in a few left the potential's cell as it was.", "A label such as Hg1 counts that element's sites, in the structure's order.", "The formation energy is relative to bcc Na, solid Hg and Cl₂ molecules.", "Our list of phases has no other structure of this formula, so none was compared.", "The gap of a halide in r²SCAN+rVV10 is typically 25 to 35% too narrow, by our tests."], "caution": "Some of these results are doubtful; see the notes after them.", "structure": {"cell": {"a": 6.782, "b": 5.707, "c": 6.788, "alpha": 64.69, "beta": 82.36, "gamma": 69}, "sites": [["Na", "1a", 0, 0, 0], ["Hg", "1a", 0.1689, 0.2038, 0.4085], ["Hg", "1a", 0.6185, 0.6451, 0.4089], ["Cl", "1a", -0.034, 0.4698, 0.0698], ["Cl", "1a", 0.1983, 0.6837, 0.3895], ["Cl", "1a", 0.3534, 0.9002, 0.7494], ["Cl", "1a", 0.5751, 1.1019, 0.1717], ["Cl", "1a", 0.7626, 0.1789, 0.634]], "relaxed_in": "r²SCAN+rVV10", "before_relaxation": {"source": "a calculated one from the Alexandria database", "space_group": "P1", "cell": {"a": 6.781, "b": 6.945, "c": 7.357, "alpha": 67.11, "beta": 72.76, "gamma": 69.51}, "sites": [["Na", "1a", 0, 0, 0], ["Hg", "1a", 0.1571, 0.0483, 0.418], ["Hg", "1a", 0.7256, 0.5982, 0.4251], ["Cl", "1a", 0.0144, 0.3181, 0.1324], ["Cl", "1a", 0.0937, 0.7017, 0.3696], ["Cl", "1a", 0.3289, 0.8747, 0.7019], ["Cl", "1a", 0.5985, 0.9038, 0.1514], ["Cl", "1a", 0.741, 0.2612, 0.6866]]}}, "values": {"formation_energy_eV_per_atom": -1.11, "energy_above_hull_meV_per_atom": 60, "cohesive_energy_eV_per_atom": 2.26, "band_gap_eV": 2.6, "gap_is_direct": false, "least_direct_gap_eV": 3.22, "density_g_per_cm3": 4.51, "volume_Å3_per_atom": 27.71, "magnetic_order": "none", "formation_energy_with_spin_orbit_eV_per_atom": -1.106, "band_gap_with_spin_orbit_eV": 2.57, "least_direct_gap_with_spin_orbit_eV": 3.22, "dimensions_of_bonding": 3, "is_polar": true, "nearest_neighbours_Å": {"Hg–Cl": 2.33, "Na–Cl": 2.68}, "neighbours": {"Na": "6 Cl at 2.68 to 2.95 Å [NaCl₆ octahedron, angles 79 to 108°]", "Hg1": "6 Cl (2 at 2.39 to 2.42 and 4 at 2.76 to 3.00 Å, the nearest two 173° apart)", "Hg2": "3 Cl (1 at 2.33, 1 at 2.34 and 1 at 2.80 Å, the nearest two 164° apart) [HgCl₃, flat, with angles of 97, 100 and 164°; 2 more Cl at 3.25 to 3.27 Å]", "Cl1": "1 Hg at 2.42 Å and 2 Na at 2.84 and 2.95 Å", "Cl2": "1 Na at 2.68 Å and 3 Hg (1 at 2.76, 1 at 2.80 and 1 at 2.96 Å)", "Cl3": "1 Hg at 2.39 Å and 1 Na at 2.78 Å", "Cl4 and Cl5": "2 Hg (1 at 2.33 to 2.34 and 1 at 2.99 to 3.00 Å) and 1 Na at 2.74 to 2.91 Å"}, "shortest_distances_of_other_pairs_Å": {"Hg–Hg": 3.53, "Na–Hg": 3.81}, "lowest_mixture_of_other_formulas": [{"formula": "HgCl2", "space_group": "Pnma", "share_of_atoms": 0.75, "formation_energy_eV_per_atom": -0.845, "structure_is_from": "the Materials Project"}, {"formula": "NaCl", "space_group": "Fm-3m", "share_of_atoms": 0.25, "formation_energy_eV_per_atom": -2.147, "structure_is_from": "the Materials Project"}], "energy_above_that_mixture_meV_per_atom": 60}, "notes_on_the_results": {"notes": ["DFT reaches this structure both by itself and after a learned potential has taken the relaxation's first steps. No distortion of lower symmetry was looked for, except any that an order of spins or orbitals brings, so the crystal may be unstable against one.", "The crystal's relaxation moved far from the starting structure.", "Through its 6 Cl, Na shares edges with 3 Hg, and corners with 2 Na (Na–Cl–Na 161°) and 4 Hg. Through its 6 Cl, Hg1 shares edges with 3 Na and 1 Hg, and corners with 1 Na and 4 Hg (Hg–Cl–Hg 87 to 171°). Through its 3 Cl, Hg2 shares an edge with 1 Hg, and corners with 3 Na and 2 Hg (Hg–Cl–Hg 87 to 112°).", "The crystal's strongest bonds, judged by their lengths, formed layers before its relaxation, and now form a three-dimensional network. A bond that joins them, Hg–Cl, has shortened from 4.21 to 2.80 Å.", "No moments survive from a start with parallel spins.", "The band gap is indirect, from the zone-boundary point k = (0, 0.5, 0) to Γ. The least direct gap lies at Γ. Here k is in the reciprocal axes of the conventional cell."], "on_the_method": {"known_error": "On compounds with a large volume per atom in our tests, it missed measured formation enthalpies by 0.06 eV per atom and volumes by 1.7% on average. Its competing phases and elements may have used any of our builds. Put on one zero, their energies agreed within 0.13 meV per atom in nine of ten, but about one magnetic run in fifty ended in another state."}}, "run_times": {"relaxation_and_ground_state": ["The learned potential PET-MAD, first guess at the structure, which DFT may not use (8 atoms): 11 s on 4 vCPUs (Intel Xeon).", "r²SCAN+rVV10 single point, 3 runs (8 atoms): from 15 s (36 k-points) to 44 s (48 k-points, spin-polarised) on 4 vCPUs (Intel Xeon), summing to 91 s.", "r²SCAN+rVV10 relaxation, 5 runs (8 atoms): from 4 s (36 k-points, 4 steps) to 44 s (48 k-points, 10 steps) on 16 vCPUs, summing to 93 s.", "r²SCAN+rVV10 single point with band energies (8 atoms, 48 k-points, bands at 190 k-points): 7 s on 16 vCPUs (AMD EPYC).", "r²SCAN+rVV10 single point with band energies, 2 runs (8 atoms, 48 k-points): 22 s (bands at 29 k-points) and 31 s (bands at 15 k-points) on 4 vCPUs (Intel Xeon).", "r²SCAN+rVV10+SOC single point with band energies (8 atoms, 36 k-points, bands at 14 k-points): 6 s on 16 vCPUs (AMD EPYC).", "Together these used 39 vCPU-minutes."]}}